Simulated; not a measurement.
{"kind": "a ferroelectric domain wall's energy and its barrier to moving", "material": "Hf₀.₅Zr₀.₅O₂ (ordered, in planes that alternate along b)", "phase": "the polar orthorhombic phase (Pca2₁), with its long axis a, its polar and spacer layers of oxygen stacked along b, and its polar axis c. Its non-polar parent is taken as the cubic fluorite", "condition": "on its own relaxed lattice", "wall": "180° wall on (110), with the tetragonal pattern reversed and the polar layers in register", "domains": "B is A under the operation (a,b,−c) about a cation's site of the cubic fluorite. The tetragonal pattern is the oxygen columns' alternating shift along a.", "route": "As the wall moves, the threefold oxygens pass through the cations' plane, into the next tetrahedron along c.", "method": "Plane-wave PAW DFT at 0 K, with no applied field and no zero-point energy, in our DFT code, whose builds are named with the runs below. The main method is r²SCAN+rVV10, on whose forces the structures were relaxed. The periodic cell has 180 sites and two walls, and is 55 Å long. Its first two vectors are the single domain's, and its third was free. The two domains were joined at a plane and relaxed, from 1 start. The learned potential PET-MAD then relaxed 15 shaken or shifted copies of one wall, and DFT tried 3 of the other forms that it found. The step is a climbing elastic band of 7 images, on which one wall moves by 3.64 Å to its next like place, everywhere at once. PET-MAD relaxed 4 starting paths, and DFT 2 of them, with steps that the potential proposed. For those starts and steps, a rough term for long-range electric fields was added to the potential. All that was done again in r²SCAN and PBEsol, each from its own relaxed crystal. The values in LDA and HSE06 are single points on the main method's structures, stretched to each one's own lattice, which tend to agree better than separate relaxations would. Our DFT code's energies are on a 4×3×1 k-mesh through Γ, where the relaxations had it shifted, at a cutoff of 540 eV (510 in HSE06). Its search for lower electronic states was on for each of those points, which were closed shells, without spin. A real wall moves far more easily, by small nuclei and with the help of heat.", "numerical_checks": "In a few early wurtzites and PbTiO₃, VASP's wall energies and barriers on the same structures lay within 3% of these. In 19 walls a search three times as wide changed no energy by over 0.1%, and lowered no barrier by over 3.4 mJ/m² (7%). In short cells of 17 wurtzites and PbTiO₃ the RPA's wall energies lay 3 to 14% over r²SCAN's, and its barriers within 9%. In AgI, CuI and CuBr its energies were 25 to 290% higher, and its barriers up to 41%. In nine fluorites its energies lay within 3%, but for the Pbca wall's, which were about 10 mJ/m² (35 to 71%) lower, and its barriers were up to 54% higher. In longer cells GaN's values moved by under 1%, and the energy and barrier of PbTiO₃'s 90° wall by 1.5 and 11%.", "series": ["Domain walls in Hf₀.₅Zr₀.₅O₂ (ordered, in planes that alternate along b), on its own relaxed lattice, changing the wall", "The 180° wall on (110), with the tetragonal pattern reversed and the polar layers in register, moving so that the threefold oxygens pass through the cations' plane, into the next tetrahedron along c, in crystals of the fluorite family on their own lattices, changing the crystal"], "lab_check": "No measured wall energy, barrier or binding energy was found for HfO₂ or ZrO₂, so these values are unchecked. Of the first twelve 180° walls calculated in Hf₀.₅Zr₀.₅O₂, the main method's lowest is the one that is locally Pbca, which is the one that has been imaged (PMC8814215). That is a weak test, since earlier calculations agree. A preprint's line scans find more La at two of HfO₂'s walls than in the domains (arXiv:2603.15041), and our mark, set beforehand, was that La paired with a vacancy binds by over 0.05 eV at more than half of the walls. It does so at four of the six that were calculated, one of them by only 0.07 eV, and the other two give no binding, since the vacancy hops. That too is weak, as it tests only a sign, and our rule for telling a hop was settled after those runs.", "wall_energy_mJ_per_m2": {"r²SCAN+rVV10": 162.7, "r²SCAN": 177.2, "PBEsol": 159.4, "LDA": 160.6, "HSE06": 195.7}, "barrier_to_one_step_mJ_per_m2": {"r²SCAN+rVV10": 52.0, "r²SCAN": 58.6, "PBEsol": 54.5, "LDA": 54.3, "HSE06": 58.3}, "agreement": "The methods agree on the sign of the wall's energy, and span 19% of the largest value. The methods agree on the sign of the barrier, and span 11% of the largest value.", "frame": "The wall lies in the xy plane, with the domain A above it and B below, and a step moves it upwards, so that B grows. From the non-polar parent, A's cations are shifted against its anions towards +x, and B's towards −x, and at a 90° wall both towards +z as well. A row is a line of atoms along x.", "in_r²SCAN+rVV10": {"single_domain": {"lattice_Å": {"a": 5.251, "b": 5.039, "c": 5.063}, "change_of_polarisation_as_the_wall_passes_by_Berry_phases_µC_per_cm2": 134.1}, "expansion_across_the_wall_pm": -7, "offset_of_A's_cation_lattice_from_B's_along_x_and_y_pm": [6, 3], "rows_across_the_wall": {"columns": "element, height above the wall (Å), shift along x (Å) from the middle of its four cations in the cubic parent", "rows": ["O -8.2 0.559", "O -8.2 0.008", "O -6.4 -0.002", "O -6.4 0.600", "O -4.6 0.579", "O -4.6 0.006", "O -2.8 -0.015", "O -2.8 0.657", "O -1.0 0.816", "O -1.0 0.009", "O 0.9 -0.016", "O 0.9 -0.879", "O 2.7 -0.621", "O 2.7 0.003", "O 4.5 0.003", "O 4.5 -0.611", "O 6.3 -0.564", "O 6.3 -0.009", "O 8.1 0.002", "O 8.1 -0.594"]}, "bonds_and_charges": {"about": "An ion's neighbours are the counter-ions within 1.27 times the mean of its three shortest bonds.", "in_a_domain": {"Hf": {"ions_by_number_of_neighbours": {"7": 2}, "shortest_mean_longest_bond_Å": [2.029, 2.144, 2.229], "least_and_most_Bader_charge": [2.73, 2.73]}, "Zr": {"ions_by_number_of_neighbours": {"7": 2}, "shortest_mean_longest_bond_Å": [2.035, 2.16, 2.26], "least_and_most_Bader_charge": [2.69, 2.69]}, "O": {"least_and_most_Bader_charge": [-1.36, -1.35]}}, "within_2.9_Å_of_the_wall": {"Hf": {"ions_by_number_of_neighbours": {"7": 4}, "shortest_mean_longest_bond_Å": [2.019, 2.144, 2.251], "least_and_most_Bader_charge": [2.72, 2.73]}, "Zr": {"ions_by_number_of_neighbours": {"7": 4}, "shortest_mean_longest_bond_Å": [2.024, 2.161, 2.318], "least_and_most_Bader_charge": [2.68, 2.69]}, "O": {"least_and_most_Bader_charge": [-1.36, -1.34]}}, "the_same_at_the_top_of_the_step": {"Hf": {"ions_by_number_of_neighbours": {"6": 1, "7": 2}, "shortest_mean_longest_bond_Å": [2.01, 2.14, 2.286], "least_and_most_Bader_charge": [2.72, 2.73]}, "Zr": {"ions_by_number_of_neighbours": {"7": 3}, "shortest_mean_longest_bond_Å": [1.989, 2.163, 2.29], "least_and_most_Bader_charge": [2.68, 2.69]}, "O": {"least_and_most_Bader_charge": [-1.36, -1.33]}}}, "step": {"wall's_area_in_the_cell_Å2": 36.8, "images'_energies_meV": [0, 56, 68, 92, 66, 120, 117, 31, 0], "share_of_the_step's_dipole_by_formal_charges": [0.0, 0.11, 0.25, 0.38, 0.49, 0.64, 0.82, 0.96, 1.0], "furthest_move": "O, by 1.12 Å", "order": "The cell's 2 moving rows go partly out of step.", "field_that_would_tilt_every_image_below_the_start_to_first_order_MV_per_cm": 4.5}}, "in_r²SCAN": {"lattice_Å": {"a": 5.265, "b": 5.051, "c": 5.078}, "change_of_polarisation_as_the_wall_passes_by_Berry_phases_µC_per_cm2": 136.9}, "in_PBEsol": {"lattice_Å": {"a": 5.242, "b": 5.034, "c": 5.056}, "change_of_polarisation_as_the_wall_passes_by_Berry_phases_µC_per_cm2": 133.8}, "band_edges": {"about": "On the k-mesh, with the potentials lined up in the middles of the domains.", "r²SCAN+rVV10": {"gap_of_a_single_domain_eV": 4.561, "gap_of_the_cell_with_walls_eV": 4.588, "shifts_of_its_valence_and_conduction_edges_eV": [-0.02, 0.0]}, "HSE06": {"gap_of_a_single_domain_eV": 5.69, "gap_of_the_cell_with_walls_eV": 5.715, "shifts_of_its_valence_and_conduction_edges_eV": [-0.02, 0.0]}}, "structure_in_r²SCAN+rVV10": {"about": "The atoms within 5.5 Å of the plane where the domains were joined, in Å.", "cell": [[5.063, 0.0, 0.0], [0.0, 7.277, 0.0], [0.011, -1.348, 54.395]], "atoms": ["Hf -0.058 3.552 -4.330", "Zr -0.048 7.316 -4.461", "O -0.731 5.524 -3.798", "O 1.771 4.615 -4.667", "O 1.217 1.899 -4.650", "O 3.751 1.770 -4.735", "Hf 2.453 5.194 -2.756", "Zr 2.474 1.693 -2.905", "O 1.158 3.442 -2.472", "O 3.694 3.410 -2.657", "O -0.628 7.995 -2.532", "O 1.863 7.023 -3.444", "Hf 0.026 0.067 -0.722", "Zr -0.164 3.861 -0.847", "O -0.388 1.992 -0.080", "O 1.974 1.093 -1.038", "O 1.196 5.638 -1.135", "O 3.731 5.668 -1.038", "Hf 2.637 1.718 0.836", "Zr 2.442 5.509 0.722", "O 1.268 -0.027 1.099", "O 3.794 -0.078 1.002", "O 0.440 4.512 1.034", "O 2.783 3.585 0.058", "Hf -0.016 3.888 2.899", "Zr 0.019 0.383 2.745", "O 0.643 5.828 3.414", "O 3.125 4.871 2.532", "O 1.298 2.171 2.432", "O 3.826 2.187 2.623", "Hf 2.514 5.535 4.453", "Zr 2.534 2.027 4.329", "O 1.263 3.703 4.613", "O 3.794 3.835 4.706", "O 0.672 0.977 4.663", "O 3.171 0.049 3.775"]}, "run_times": ["r²SCAN+rVV10 relaxation of the unit cell in our DFT code, with starts or steps proposed by the learned potential PET-MAD, and its Berry phases (12 atoms): 61 s on 8 vCPUs (AMD EPYC).", "r²SCAN+rVV10 relaxations and elastic bands of a clean wall in our DFT code, with starts or steps proposed by the learned potential PET-MAD and a rough term for long-range fields (180 atoms): 9,944 s on 16 vCPUs (AMD EPYC).", "r²SCAN+rVV10 single points in our DFT code, with a search for lower electronic states (180 atoms): 1,218 s on 16 vCPUs (Intel Xeon).", "LDA relaxation of the unit cell in our DFT code, with starts or steps proposed by the learned potential PET-MAD, and its Berry phases (12 atoms): 61 s on 8 vCPUs (AMD EPYC).", "LDA single points in our DFT code, with a search for lower electronic states (180 atoms): 1,560 s on 16 vCPUs (AMD EPYC).", "HSE06 relaxation of the unit cell in our DFT code, with starts or steps proposed by the learned potential PET-MAD (12 atoms): 113 s on 8 vCPUs (AMD EPYC 9755).", "HSE06 single points in our DFT code, with a search for lower electronic states (180 atoms): 4,801 s on 60 vCPUs (AMD EPYC).", "r²SCAN relaxation of the unit cell in our DFT code, with starts or steps proposed by the learned potential PET-MAD, and its Berry phases (12 atoms): 75 s on 8 vCPUs (AMD EPYC).", "r²SCAN relaxations and elastic bands of a clean wall in our DFT code, with starts or steps proposed by the learned potential PET-MAD and a rough term for long-range fields (180 atoms): 5,125 s on 16 vCPUs (AMD EPYC).", "r²SCAN single points in our DFT code, with a search for lower electronic states (180 atoms): 967 s on 16 vCPUs (Intel Xeon).", "PBEsol relaxation of the unit cell in our DFT code, with starts or steps proposed by the learned potential PET-MAD, and its Berry phases (12 atoms): 74 s on 8 vCPUs (AMD EPYC).", "PBEsol relaxations and elastic bands of a clean wall in our DFT code, with starts or steps proposed by the learned potential PET-MAD and a rough term for long-range fields (180 atoms): 7,229 s on 16 vCPUs (AMD EPYC).", "PBEsol single points in our DFT code, with a search for lower electronic states (180 atoms): 941 s on 16 vCPUs (Intel Xeon)."]}